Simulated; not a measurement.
{"formula": "C12H22Br2MgN10O6", "space_group": "P-1", "property": "refractive index and optical absorption", "method": {"name": "r²SCAN+rVV10 by independent particles, moved to HSE06's gap, without excitons, local fields, phonons or spin–orbit coupling", "program": "dft", "known_error": "In our tests on three crystals of molecules or rare-gas atoms the refractive index was 6 to 9% too high, partly because their relaxed cells are denser than the measured ones."}, "notes": ["Local fields, which are strong in a molecule or a molecular ion, would lower the index most along its bonds, and can halve the birefringence, though they hardly changed a carbonate's.", "The onsets rest on HSE06's gap, which is too narrow in such crystals, and leave out excitons, which lower a real edge and so take back much of that error, or reverse it. In our two tests, that gap lay 0.3 and 0.4 eV above the measured edge of absorption.", "Coordinates of k are in the reciprocal axes of the conventional cell.", "The remaining notes are on the crystal's structure and ground state.", "In a crystal of molecules, the gap in r²SCAN+rVV10 was typically 35 to 45% narrower than by G₀W₀ in our tests."], "values": {"refractive_index_at_long_wavelengths": 1.73, "electronic_permittivity": 2.98, "refractive_index_at_589_nm": 1.77, "refractive_index_at_589_nm_by_polarisation": {"at 27° from a": 1.52, "at 14° from c": 1.82, "at 51° from b": 1.94}, "birefringence_at_long_wavelengths": 0.364, "birefringence_at_589_nm": 0.418, "abbe_number": 22, "onset_of_direct_absorption_at_1_per_μm_eV": 3.88, "onset_above_band_gap_eV": 0.02, "onset_of_direct_absorption_at_10_per_μm_eV": 4.14, "direct_absorption_at_589_nm_per_μm": 0, "efficiency_of_an_ideal_solar_cell_0.5_μm_thick_by_direct_absorption_percent": 0.1}, "structure": {"cell": {"a": 6.992, "b": 8.783, "c": 9.418, "alpha": 94.17, "beta": 90.18, "gamma": 111.11}, "sites": [["Mg", "1a", 0, 0, 0], ["C", "2i", 0.1915, 0.4764, 0.3265], ["C", "2i", 0.2423, 0.5097, 0.47], ["C", "2i", 0.3337, 0.0815, 0.5329], ["C", "2i", 0.3983, 0.6545, 0.5167], ["C", "2i", 0.4494, 0.7254, 0.276], ["C", "2i", 0.4951, 0.2348, 0.5806], ["O", "2i", 0.0549, 0.1845, 0.8653], ["O", "2i", 0.2318, 0.9424, 0.9019], ["O", "2i", 0.2174, 0.1641, 0.1454], ["N", "2i", 0.1018, 0.8449, 0.5319], ["N", "2i", 0.1177, 0.8913, 0.4019], ["N", "2i", 0.2369, 0.9622, 0.6167], ["N", "2i", 0.2626, 0.0395, 0.3985], ["N", "2i", 0.2965, 0.585, 0.2357], ["H", "2i", 0.0039, 0.1714, 0.7651], ["H", "2i", 0.0719, 0.3667, 0.2815], ["H", "2i", 0.1232, 0.3016, 0.8888], ["H", "2i", 0.1582, 0.4222, 0.5434], ["H", "2i", 0.2353, 0.9449, 0.7962], ["H", "2i", 0.2515, 0.8416, 0.921], ["H", "2i", 0.2433, 0.126, 0.2376], ["H", "2i", 0.2634, 0.5609, 0.1269], ["H", "2i", 0.3531, 0.2255, 0.112], ["H", "2i", 0.4359, 0.6825, 0.6296], ["H", "2i", 0.4776, 0.1979, 0.8081], ["Br", "2i", 0.2919, 0.584, 0.8932]], "relaxed_in": "r²SCAN+rVV10", "starting_structure": "a measured one from the Crystallography Open Database"}, "ground_state": {"method": "r²SCAN+rVV10", "program": "dft", "energy_above_hull_meV_per_atom": 198, "magnetic_order": "none"}, "notes_on_the_results": {"notes": ["Every transition is moved up by 0.80 eV, which makes the least direct gap 3.88 eV, as in HSE06. The band gap in HSE06 is 3.86 eV, and without phonons nothing is absorbed between the two.", "The transition across r²SCAN+rVV10's least direct gap, at the zone-boundary point k = (0.5, −0.5, 0.5), is weak: its Kane energy 2|p|²/m is 0.27 eV, as a mean over polarisations. The first transition at that point whose mean Kane energy is 1 eV or more lies 0.67 eV higher.", "Some polarisation reaches 1 per μm at 3.88 eV, and at 4.50 eV all of them do, a spread of 0.62 eV. The first polarisation lies at 53° from b and the last at 33° from a, 85° apart.", "Up to 11 eV, the mean ε₂, smoothed by 0.1 eV, has 5 peaks, of which the lowest in energy and the most prominent are 2.5 at 4.9 eV, 2.5 at 6.9 eV, 1.7 at 7.5 eV and 2.1 at 9.2 eV.", "The remaining notes are on the crystal's structure and ground state.", "Its volume ends 6% smaller than in the measured structure from which it began. The calculation leaves out thermal and zero-point expansion."]}, "run_times": {"this_property": ["HSE06 single point with band energies (53 atoms, 12 k-points, bands at 6 k-points): 18 s on 16 vCPUs (AMD EPYC).", "r²SCAN+rVV10 single point with independent-particle optics (53 atoms, 36 k-points, 220 bands, k·p interpolation between the k-points): 87 s on 16 vCPUs (Intel Xeon).", "r²SCAN+rVV10 single point with independent-particle optics (53 atoms, 36 k-points, 1 k-point for the optics, 75 empty bands): 30 s on 16 vCPUs (AMD EPYC).", "Together these used 36 vCPU-minutes."]}}